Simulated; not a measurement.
{"formula": "Ba2YGaTe5", "space_group": "Cmc2_1", "property": "point defect", "of": {"defect": "F on Te's site", "site": ["Te", "4a", 0, 0.3518, 0.6795]}, "method": {"name": "r²SCAN+rVV10 supercell at one k-point, searched from several starting structures in PBEsol, corrected for its size, and set against HSE06's band edges", "program": "VASP 6.6.1, with our DFT code for the band edges and the permittivity, and pydefect 0.10.1 for the correction", "known_error": "Twenty donors' levels were 0.15 eV from measured ones on average, but the seven deeper than 0.1 eV were 0.4 off and the worst 1.4; formation energies were 0.5 eV off for Schottky and Frenkel pairs, nearly all in halides, and a like calculation of neutral oxygen vacancies was 0.8 eV off."}, "notes": ["F₂ is taken as no richer than at 1000 K and 1 bar, and all else is at 0 K.", "Only the nearest neighbours are listed, so longer bonds may be left out.", "The remaining notes are on the crystal's structure and ground state.", "Without spin–orbit coupling, a narrow gap in r²SCAN+rVV10 of a compound of Sb, Te, Hg or Tl can be too wide as well as too narrow.", "With spin–orbit coupling a gap in r²SCAN+rVV10 is usually too narrow, so it needn't be nearer the real one than the gap without."], "caution": "Some of these results are doubtful; see the notes after them.", "values": {"host_band_gap_eV": 1.08, "stable_charges": [1, 0], "transition_levels": [{"charges": "+1/0", "above_valence_band_eV": 1.06, "below_conduction_band_eV": 0.02, "kind": "shallow donor"}], "formation_energy_with_fermi_level_at_valence_band_top_eV": {"+1": 0.6, "0": 1.67}, "formation_energy_with_fermi_level_in_mid_gap_eV": 1.14, "growth_for_these_energies": {"favours_the_defect": "most", "chemical_potentials_from_elements_at_0_K_eV": {"F": -4.92, "Te": -0.64}, "in_equilibrium_with": ["solid BaTe from the Materials Project", "solid BaY₂Te₄ from the Materials Project", "solid YF₃ from the Materials Project", "solid GaTe from the Materials Project"]}}, "structure": {"cell": {"a": 4.467, "b": 20.16, "c": 14.149}, "sites": [["Ba", "4a", 0, 0.1215, 0], ["Ba", "4a", 0, 0.1268, 0.3612], ["Y", "4a", 0, 0.204, 0.6625], ["Ga", "4a", 0, 0.4405, 0.2609], ["Te", "4a", 0, 0.0439, 0.653], ["Te", "4a", 0, 0.2969, 0.0175], ["Te", "4a", 0, 0.3126, 0.3168], ["Te", "4a", 0, 0.3518, 0.6795], ["Te", "4a", 0, 0.4984, 0.9207]], "relaxed_in": "r²SCAN+rVV10", "starting_structure": "a measured one from the Crystallography Open Database"}, "ground_state": {"method": "r²SCAN+rVV10", "program": "our DFT code", "energy_above_hull_meV_per_atom": 0, "magnetic_order": "none"}, "notes_on_the_results": {"notes": ["Charges from +1 to −1 were calculated, in a supercell of 54 atoms whose images lie 12.1 Å apart. There, at one mean-value k-point, away from Γ, VASP relaxed 13 defect structures with PBEsol, and then, with r²SCAN+rVV10, the best at each charge that the defect held. A relaxation stops, often at its first step in the second functional, once it is predicted to gain under 4 meV more in the first or 8 meV in the second, and that gain is counted. One that runs out of steps may have up to 50 meV left. The size correction (after Kumagai and Oba) uses a static permittivity of 13.4 to 14.4 by axis. Of three sites it is on the one that is lowest at a charge of +1, by 0.31 and 0.55 eV in PBEsol. Its other charges were started only there, and on another site its levels may differ. Of the five sites that Te has, only three were calculated.", "Aligned by the mean electrostatic potential, HSE06's valence-band top lies 0.23 eV below r²SCAN+rVV10's, and its conduction-band bottom 0.17 eV above r²SCAN+rVV10's, whose gap is 0.68 eV with the supercell's settings. These values leave out spin–orbit coupling, which narrows the ground state's gap by 0.23 eV. Unless it is said below, a deep level stays put while those edges move, so its depth changes by that edge's shift.", "The level (+1/0) is shallow: no deeper state of its electron was found by a search that began in PBEsol, and a hydrogen-like model with a calculated band mass of 0.23 free-electron masses binds it by roughly 0.016 eV.", "At a charge of +1, it has 1 Y at 2.10 Å and 2 Ba at 3.47 Å, where Te had 1 Y at 2.99 Å and 4 Ba at 3.43 Å (of which 2 Ba are now 3.78 Å away), and lies 0.8 Å off the site.", "At a charge of −1 the extra electrons spread widely from each of the search's usual starting structures that settled in PBEsol, whose conduction band lies too low. So four distorted starting structures were relaxed again at a k-point where that band lies 0.70 eV higher. None gave a settled structure with those electrons localised in the gap. A DX centre isn't ruled out."]}, "run_times": {"this_property": ["Our DFT code, r²SCAN single point (18 atoms, 20 k-points): 29 s on 4 vCPUs (AMD EPYC).", "Our DFT code, r²SCAN single point (18 atoms, 81 k-points): 22 s on 16 vCPUs (AMD EPYC).", "Our DFT code, r²SCAN single point with band energies, 2 runs (18 atoms, 40 k-points): 23 s (bands at 16 k-points) and 54 s (bands at 66 k-points) on 16 vCPUs (AMD EPYC).", "Our DFT code, r²SCAN single point with band energies (18 atoms, 40 k-points, bands at 4 k-points): 37 s on 4 vCPUs (AMD EPYC 9R45).", "Our DFT code, HSE06 single point with band energies (18 atoms, 24 k-points, bands at 1 k-point): 4.0 min on 32 vCPUs (AMD EPYC).", "Our DFT code, r²SCAN DFPT Γ-point phonons, permittivity and Born charges with their ground state (18 atoms, 81 k-points, further k-points of its own for the field's response): 16 s on one H100 GPU.", "pydefect, finite-size charge corrections, 11 runs: 3 s each on 4 vCPUs (AMD EPYC), summing to 33 s.", "Its runs, timed or not, include those on the perfect crystal, and any on an element, but not those behind its hull of competing phases."]}}